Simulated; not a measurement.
{"material": "amorphous SiO₂/largely crystalline HfO₂ with an oxide layer of 75% Y and 25% Ti", "family": "dipole layers between amorphous silica and largely crystalline hafnia", "design": {"dopant": "Ti", "codopant": "Y", "share": 75}, "added_cations_1e14_per_cm2": {"Ti": 1.81, "Y": 5.44}, "method": "Learned potentials made this structure. NEP89 quenched the two films, and PET-MAD relaxed them, and then, with every mass set to 25 u, melted the middle of the stack at 5000 K, held it at 3200 K for 4.5 ps, cooled it to 1400 K in 9 ps and then to 100 K, and relaxed it. r²SCAN at 500 eV (PAW, Γ point, dipole correction) then relaxed it for up to 12 steps, towards 0.12 eV/Å. Atoms tagged 0 stayed where the potentials put them, and those tagged 2 moved as one body. The undoped stacks' and crystalline oxides' values were calculated beforehand in the DFT code, with the same PAW files. A threshold shift is the vacuum step of a blank, which is the same stack with a layer of HfO₂, less this stack's.", "check_against_measurements": "This method missed its check: for six elements, differences between mean shifts were 0.32 V off, where 0.25 was allowed and predicting no change gives 0.44. That supports a large change's direction, and not its size. The other quantities are unchecked. Measured with Ti alone, in other stacks: about +0.25 V for 1 nm of its oxide (Maeng et al., Applied Physics Letters 96, 082905, 2010). Measured with Y alone, in other stacks: −0.14 V for 0.1 nm of its oxide, and −0.22 V for 0.7 nm (Zheng et al., IEEE Transactions on Electron Devices, 2022).", "limits": "There is no silicon channel, gate metal or fixed charge, and the layer was put at the interface by hand. The potentials have no explicit long-range electrostatics. PET-MAD's energies favour large dipoles more than r²SCAN's do, so it probably exaggerates differences between layers. The slab's free faces can set its gap. The melt's height is fixed by an assumed volume for each oxide, which the added thickness mostly repeats.", "note": "This is one small glass. Its step scatters from glass to glass by 0.6 to 1.2 V, depending on the layer, so only the mean of many is a prediction. A state's shares are as the DFT code divides it among the atoms, and another division would give other shares.", "zero_of_the_shifts": "The blank only adds HfO₂ to HfO₂, which should shift nothing, yet its vacuum step lies 0.26 ± 0.05 V from that of the stack with no layer, for an unknown cause. So the zero of these shifts is unsure by about that much, and those from the blank were mostly more negative than the measured ones. This layer's mean shift is negative from the blank and positive from the stack with no layer, so the calculation doesn't show which way it moves a threshold.", "threshold_shift_of_all_cells_V": {"mean": -0.217, "standard_error": 0.07, "cells": 128, "mean_from_the_stack_with_no_layer": 0.047}, "r2SCAN": {"vacuum_step_hafnia_less_silica_eV": -0.605, "slab_gap_eV": 3.425, "highest_filled_state_shares": {"O": 0.93, "Si": 0.0, "Hf": 0.06, "Y": 0.0, "Ti": 0.0}, "lowest_empty_state_shares": {"O": 0.22, "Si": 0.0, "Hf": 0.04, "Y": 0.0, "Ti": 0.74}, "threshold_shift_V": -1.225, "largest_force_left_eV_per_angstrom": 0.35, "dopants": {"Ti": {"effective_coordination_number": 4.33, "oxygen_bond_angstrom": 1.863, "share_of_its_oxygens_on_Si": 0.1, "share_of_its_oxygens_on_Hf": 1.0}, "Y": {"effective_coordination_number": 5.29, "oxygen_bond_angstrom": 2.252, "share_of_its_oxygens_on_Si": 0.57, "share_of_its_oxygens_on_Hf": 0.5}}, "Si_O_Si_bridges": 41, "oxygens_on_one_Si": 14, "O_O_bonds": 0}, "structure_from_the_learned_potentials": {"cell_angstrom": [10.5, 10.5, 29.0], "elements": "O O Si O O Si O O O O Si Si O Si O O Si Si Si O Si O O O Si Si O O O O Si Si O O O O Si O O O O O Si O Si Si O Si O O O O Si O O O O O O O O Si O Si Si Si O O Si O O O O O Hf O O O O O O Hf Hf Hf Hf O Hf Hf O O O O O O O Hf O Hf O O O O O O Hf O Hf Hf O O Hf O Hf O O O O O Hf Hf Hf O O Hf O O O Hf O O O Hf Hf O O Hf O O O O Hf Hf O O O O O Y O O O Y O O Ti O Y Ti O O O Y Y O Y", "tags": "100111001101111001110010100101000110100000010100001100010110011111110101211221212111122111112222212112211222112221221111111122221112212212112222111111111111111111111", "positions_angstrom": [[2.69, 5.948, 11.808], [4.109, 6.675, 7.488], [1.584, 4.051, 8.011], [10.136, 7.434, 13.142], [6.875, 4.243, 11.116], [1.676, 4.761, 11.251], [2.352, 7.379, 5.734], [8.678, 5.124, 7.628], [3.228, 1.839, 10.207], [8.877, 3.434, 9.764], [1.629, 8.667, 6.455], [9.242, 2.323, 13.964], [8.882, 9.534, 12.162], [1.774, 8.605, 9.666], [0.204, 6.668, 15.672], [1.655, 8.47, 8.081], [7.398, 9.168, 8.544], [3.102, 3.413, 16.282], [8.673, 0.206, 10.94], [4.923, 2.533, 12.279], [3.836, 0.393, 6.312], [2.869, 3.189, 7.543], [6.241, 1.12, 18.146], [0.127, 3.354, 7.846], [3.749, 7.098, 11.376], [7.943, 5.652, 6.264], [7.91, 9.407, 5.444], [0.475, 8.333, 10.635], [6.96, 10.434, 7.624], [3.054, 7.694, 10.03], [5.672, 6.67, 7.907], [6.789, 10.482, 6.003], [5.194, 10.15, 5.762], [2.206, 10.173, 9.852], [2.087, 6.786, 17.772], [5.534, 3.272, 6.669], [10.322, 8.663, 12.115], [0.074, 8.82, 5.967], [6.182, 8.06, 8.603], [6.534, 6.389, 6.576], [7.602, 4.289, 5.391], [2.514, 9.981, 6.061], [3.943, 3.288, 6.313], [4.652, 10.257, 10.601], [9.007, 8.393, 6.17], [4.424, 9.958, 12.26], [3.984, 0.674, 7.918], [2.973, 6.073, 6.482], [8.116, 2.613, 7.294], [3.692, 1.853, 5.559], [0.287, 4.946, 11.963], [1.655, 4.479, 9.628], [9.042, 3.619, 8.142], [3.614, 4.779, 5.659], [7.008, 1.477, 5.358], [5.217, 6.409, 11.177], [8.846, 6.849, 5.617], [3.999, 8.362, 12.352], [7.995, 1.307, 14.283], [8.65, 8.45, 7.768], [5.913, 5.393, 8.875], [3.638, 0.433, 9.518], [10.159, 0.646, 10.607], [8.093, 3.154, 11.17], [3.827, 2.944, 11.252], [5.657, 5.042, 10.418], [0.888, 9.534, 12.995], [4.344, 4.126, 10.311], [7.038, 2.917, 6.128], [7.825, 9.754, 9.944], [1.665, 5.462, 7.233], [3.261, 0.348, 12.998], [0.583, 6.028, 23.635], [6.944, 9.363, 19.114], [2.911, 4.424, 19.555], [8.224, 7.769, 21.626], [5.503, 0.774, 21.822], [9.252, 4.707, 17.842], [8.268, 2.517, 23.581], [1.253, 4.078, 18.486], [0.578, 2.528, 23.64], [0.682, 8.492, 14.824], [3.36, 6.784, 16.186], [0.361, 5.915, 18.536], [6.698, 5.242, 16.175], [0.576, 9.531, 23.642], [6.976, 4.268, 23.208], [3.05, 7.652, 19.449], [3.923, 2.467, 19.902], [2.361, 3.359, 11.904], [4.261, 7.974, 17.738], [9.455, 6.027, 20.019], [8.224, 4.266, 21.623], [8.268, 9.514, 23.587], [5.503, 4.274, 21.818], [1.726, 7.779, 23.212], [0.253, 0.776, 21.824], [0.074, 9.881, 18.248], [2.974, 7.785, 21.626], [2.642, 8.268, 15.082], [4.19, 9.497, 19.947], [8.224, 0.766, 21.628], [5.503, 7.777, 21.82], [6.587, 4.047, 17.881], [5.408, 9.644, 17.786], [0.251, 7.778, 21.826], [4.388, 2.524, 22.107], [6.974, 7.769, 23.211], [0.076, 1.598, 13.47], [6.948, 6.082, 19.8], [1.724, 0.778, 23.216], [8.273, 6.013, 23.581], [9.639, 2.523, 22.11], [9.84, 7.797, 18.07], [5.827, 2.522, 23.635], [3.019, 9.53, 23.586], [5.19, 6.33, 15.727], [5.941, 9.868, 15.916], [7.965, 4.402, 19.503], [8.03, 7.655, 19.428], [7.957, 0.864, 19.481], [9.211, 2.552, 19.819], [9.106, 8.811, 15.444], [2.814, 0.523, 19.49], [2.974, 4.277, 21.622], [3.024, 6.029, 23.576], [3.021, 2.532, 23.584], [9.641, 6.023, 22.109], [3.885, 3.718, 17.74], [6.526, 3.855, 14.896], [4.175, 5.947, 19.916], [9.637, 9.526, 22.113], [6.972, 0.769, 23.213], [1.091, 1.117, 18.708], [5.83, 6.022, 23.632], [4.391, 6.025, 22.104], [9.354, 9.676, 19.946], [0.253, 4.273, 21.824], [1.654, 6.074, 20.062], [1.696, 9.235, 19.336], [1.728, 4.276, 23.21], [4.386, 9.526, 22.111], [5.826, 9.522, 23.639], [2.974, 0.783, 21.629], [2.766, 4.875, 15.691], [3.698, 0.353, 17.66], [4.077, 2.358, 15.46], [2.776, 0.494, 15.645], [8.736, 3.378, 12.687], [7.465, 7.106, 17.402], [1.8, 2.407, 16.34], [5.788, 2.09, 14.122], [8.195, 6.115, 15.077], [9.099, 0.757, 17.811], [5.508, 2.695, 18.605], [5.808, 10.251, 13.026], [7.412, 9.714, 14.346], [8.948, 7.259, 16.341], [6.667, 2.707, 19.993], [0.894, 9.924, 16.285], [7.749, 1.541, 11.222], [9.924, 5.275, 13.912], [10.339, 2.692, 17.476], [9.624, 3.353, 15.162], [1.356, 1.069, 11.897]]}, "structure_after_r2SCAN": {"cell_angstrom": [10.5, 10.5, 29.0], "elements": "O O Si O O Si O O O O Si Si O Si O O Si Si Si O Si O O O Si Si O O O O Si Si O O O O Si O O O O O Si O Si Si O Si O O O O Si O O O O O O O O Si O Si Si Si O O Si O O O O O Hf O O O O O O Hf Hf Hf Hf O Hf Hf O O O O O O O Hf O Hf O O O O O O Hf O Hf Hf O O Hf O Hf O O O O O Hf Hf Hf O O Hf O O O Hf O O O Hf Hf O O Hf O O O O Hf Hf O O O O O Y O O O Y O O Ti O Y Ti O O O Y Y O Y", "tags": "100111001101111001110010100101000110100000010100001100010110011111110101211221212111122111112222212112211222112221221111111122221112212212112222111111111111111111111", "positions_angstrom": [[2.743, 5.951, 11.782], [4.109, 6.675, 7.488], [1.584, 4.051, 8.011], [10.271, 7.444, 13.0], [6.908, 4.28, 11.12], [1.761, 4.75, 11.229], [2.352, 7.379, 5.734], [8.678, 5.124, 7.628], [3.228, 1.854, 10.167], [8.864, 3.441, 9.733], [1.629, 8.667, 6.455], [9.334, 2.322, 13.819], [8.879, 9.54, 12.091], [1.774, 8.617, 9.647], [0.252, 6.791, 15.657], [1.655, 8.47, 8.081], [7.398, 9.168, 8.544], [2.983, 3.771, 15.785], [8.612, 0.236, 10.901], [5.022, 2.412, 12.172], [3.836, 0.393, 6.312], [2.869, 3.189, 7.543], [6.09, 1.518, 17.673], [0.127, 3.354, 7.846], [3.774, 7.118, 11.352], [7.943, 5.652, 6.264], [7.91, 9.407, 5.444], [0.416, 8.348, 10.504], [6.96, 10.434, 7.624], [3.049, 7.713, 10.02], [5.672, 6.67, 7.907], [6.789, 10.482, 6.003], [5.194, 10.15, 5.762], [2.171, 10.2, 9.829], [2.33, 6.668, 17.42], [5.534, 3.272, 6.669], [10.328, 8.694, 11.992], [0.074, 8.82, 5.967], [6.182, 8.06, 8.603], [6.534, 6.389, 6.576], [7.602, 4.289, 5.391], [2.514, 9.981, 6.061], [3.943, 3.288, 6.313], [4.638, 10.224, 10.494], [9.007, 8.393, 6.17], [4.431, 9.975, 12.147], [3.984, 0.674, 7.918], [2.973, 6.073, 6.482], [8.116, 2.613, 7.294], [3.692, 1.853, 5.559], [0.355, 4.935, 11.894], [1.708, 4.456, 9.614], [9.042, 3.619, 8.142], [3.614, 4.779, 5.659], [7.008, 1.477, 5.358], [5.247, 6.446, 11.151], [8.846, 6.849, 5.617], [4.004, 8.392, 12.307], [8.131, 1.258, 14.054], [8.65, 8.45, 7.768], [5.913, 5.393, 8.875], [3.614, 0.443, 9.485], [10.081, 0.723, 10.552], [8.078, 3.143, 11.121], [3.891, 2.914, 11.238], [5.68, 5.06, 10.426], [0.888, 9.629, 12.793], [4.379, 4.131, 10.326], [7.038, 2.917, 6.128], [7.794, 9.737, 9.946], [1.665, 5.462, 7.233], [3.268, 0.402, 12.856], [0.48, 6.422, 23.116], [6.802, 9.764, 18.647], [2.774, 4.908, 19.009], [8.12, 8.163, 21.107], [5.4, 1.168, 21.302], [9.026, 5.226, 17.25], [8.164, 2.912, 23.062], [1.012, 4.415, 18.188], [0.474, 2.922, 23.121], [0.72, 8.563, 14.633], [3.498, 6.908, 15.768], [0.287, 6.291, 18.004], [6.775, 5.271, 15.63], [0.473, 9.925, 23.122], [6.872, 4.663, 22.689], [2.997, 8.015, 18.963], [3.77, 2.864, 19.358], [2.436, 3.356, 11.9], [4.223, 8.309, 17.223], [9.336, 6.355, 19.499], [8.12, 4.661, 21.104], [8.164, 9.908, 23.068], [5.399, 4.668, 21.299], [1.622, 8.173, 22.693], [0.149, 1.17, 21.305], [-0.067, 10.195, 17.808], [2.87, 8.179, 21.106], [2.65, 8.313, 14.746], [4.1, 9.899, 19.413], [8.12, 1.16, 21.109], [5.399, 8.171, 21.301], [6.458, 4.408, 17.448], [5.245, 10.037, 17.333], [0.147, 8.173, 21.306], [4.284, 2.919, 21.588], [6.87, 8.164, 22.692], [0.286, 1.682, 13.484], [6.82, 6.488, 19.309], [1.62, 1.173, 22.696], [8.169, 6.407, 23.062], [9.535, 2.917, 21.59], [9.71, 8.154, 17.695], [5.723, 2.916, 23.116], [2.915, 9.924, 23.066], [5.268, 6.373, 15.159], [5.896, 10.364, 15.5], [7.83, 4.828, 19.023], [7.909, 8.06, 18.962], [7.8, 1.222, 18.984], [9.063, 2.95, 19.254], [9.149, 8.877, 15.105], [2.687, 0.893, 18.968], [2.871, 4.671, 21.103], [2.92, 6.423, 23.057], [2.918, 2.926, 23.065], [9.537, 6.417, 21.59], [3.755, 4.191, 17.205], [6.622, 3.751, 14.562], [4.107, 6.355, 19.471], [9.533, 9.92, 21.594], [6.869, 1.163, 22.693], [0.927, 1.433, 18.272], [5.727, 6.417, 23.113], [4.287, 6.42, 21.584], [9.207, 10.041, 19.472], [0.149, 4.668, 21.305], [1.509, 6.554, 19.598], [1.616, 9.55, 18.781], [1.625, 4.67, 22.691], [4.283, 9.92, 21.592], [5.722, 9.916, 23.12], [2.87, 1.177, 21.11], [2.609, 5.156, 15.037], [3.526, 0.708, 17.137], [3.919, 2.667, 15.014], [2.415, 0.968, 15.139], [8.897, 3.301, 12.519], [7.304, 7.553, 16.904], [1.651, 2.842, 15.986], [5.775, 1.914, 14.084], [8.291, 6.207, 14.653], [8.95, 1.059, 17.333], [5.364, 3.078, 18.183], [5.862, 10.249, 12.79], [7.434, 9.708, 14.12], [8.841, 7.355, 16.031], [6.528, 3.072, 19.546], [0.842, 10.106, 15.926], [7.66, 1.551, 11.121], [10.202, 5.313, 13.883], [10.186, 3.005, 17.18], [9.574, 3.422, 14.984], [1.35, 1.123, 11.709]]}, "run_times": ["melt and quench of 2 cells with the learned potential PET-MAD, 64 runs (165 atoms): 2,120 to 9,281 s each on 4 vCPUs (AMD EPYC, Intel Xeon).", "r²SCAN relaxation, 128 runs (165 atoms): 113 to 1,138 s each on 16 vCPUs (AMD EPYC, Intel Xeon).", "HSE06 single point, 4 runs (165 atoms): 720 to 931 s each on 16 vCPUs (Intel Xeon)."]}